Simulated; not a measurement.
{"formula": "ErNiSb", "space_group": "F-43m", "property": "infrared spectrum", "method": {"name": "r²SCAN, from the harmonic vibrations at Γ and the Born charges", "program": "our DFT code", "known_error": "In our tests of r²SCAN on 200 measured infrared and Raman lines of 41 crystals, half of the frequencies were within 1.6% and nine in ten within 7%, soft ones worst, but no intensity was compared with a measurement; none of those tests used our PAW files with 4f in the core."}, "notes": ["By symmetry, the optical modes are 2T2, seen in both Raman and infrared spectra.", "Only a few kinds of bond are examined in naming a mode's motion, so it may also stretch others.", "The lines are at their harmonic, transverse frequencies. Stability away from Γ wasn't calculated. Intensities are areas, averaged over directions and for a mole of the formula as it's written. A relative one has the largest as 100. Only the main shares of the kinetic energy are given.", "The values leave out spin–orbit coupling.", "The remaining notes are on the crystal's structure and ground state.", "Er is calculated as trivalent, with its 4f electrons held in the core, so their moment and levels are left out. Its PAW file is pslibrary's, regenerated with an added f projector that was set by agreement with VASP.", "The ground state's values with spin–orbit coupling are our DFT code's without it, plus the changes that VASP finds in r²SCAN, since our DFT code can't add it with our PAW files that hold 4f electrons in the core."], "caution": "The crystal's structure or ground state is in some doubt; see the notes after the results.", "structure": {"cell": {"a": 6.268}, "sites": [["Er", "4a", 0, 0, 0], ["Ni", "4c", 0.25, 0.25, 0.25], ["Sb", "4b", 0.5, 0.5, 0.5]], "relaxed_in": "r²SCAN", "starting_structure": "a measured one from the Crystallography Open Database"}, "values": {"infrared_active_lines": 2, "strongest_line_cm-1": 180, "its_intensity_km_per_mol": 313, "total_intensity_km_per_mol": 343, "highest_polar_longitudinal_frequency_cm-1": 194, "lines": [{"frequency_cm-1": 162, "symmetry": "T2", "relative_intensity": 10, "raman_active": true, "kinetic_energy": "Sb 57%, Er 43%"}, {"frequency_cm-1": 180, "symmetry": "T2", "relative_intensity": 100, "raman_active": true, "kinetic_energy": "Ni 83%", "motion": "stretches Ni–Sb"}]}, "ground_state": {"method": "r²SCAN", "program": "our DFT code", "energy_above_hull_meV_per_atom": 0, "magnetic_order_without_4f_moments": "none"}, "notes_on_the_results": {"notes": ["The Born charges, as means over directions and each element's atoms, are 2.12 for Er, −2.30 for Ni and 0.18 for Sb. A flat surface's strongest phonon polariton, at which the permittivity is −1, lies at 193 cm⁻¹.", "The remaining notes are on the crystal's structure and ground state.", "Without spin–orbit coupling, a narrow gap in r²SCAN of a compound of Sb, Te, Hg or Tl can be too wide as well as too narrow."]}, "run_times": {"this_property": ["Our DFT code, r²SCAN DFPT Γ-point phonons, permittivity and Born charges with their ground state (3 atoms, 7×7×7 k-mesh, 10×10×10 non-uniform k-mesh for the field's response in a reduced basis): 1.9 min on 4 vCPUs (AMD EPYC)."]}}